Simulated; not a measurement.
{"formula": "Ca2NF", "space_group": "Fd-3m", "property": "point defect", "of": {"defect": "La on Ca's site"}, "method": {"name": "r²SCAN supercell at one k-point, searched from several starting structures in PBEsol, corrected for its size, and set against HSE06's band edges", "program": "VASP 6.6.1, with our DFT code for the band edges and the permittivity, and pydefect 0.10.1 for the correction", "known_error": "Twenty donors' levels were 0.15 eV from measured ones on average, but the seven deeper than 0.1 eV were 0.4 off and the worst 1.4; formation energies were 0.5 eV off for Schottky and Frenkel pairs, nearly all in halides, and a like calculation of neutral oxygen vacancies was 0.8 eV off."}, "notes": ["Charges from +1 to −1 were calculated, in a supercell of 64 atoms whose images lie 9.9 Å apart. There, at one mean-value k-point, away from Γ, VASP relaxed ten defect structures with PBEsol, and then, with r²SCAN, the best at each charge that the defect held. A relaxation stops, often at its first step in the second functional, once it is predicted to gain under 4 meV more in the first or 8 meV in the second, and that gain is counted. One that runs out of steps may have up to 50 meV left. The size correction (after Kumagai and Oba) uses a static permittivity of 17.0.", "Only the nearest neighbours are listed, so longer bonds may be left out.", "The remaining notes are on the crystal's structure and ground state.", "The gap in r²SCAN is typically 20 to 30% too narrow, by our tests."], "caution": "Some of these results are doubtful; see the notes after them.", "values": {"stable_charges": null, "transition_levels": null, "formation_energy_with_fermi_level_at_valence_band_top_eV": null, "formation_energy_with_fermi_level_in_mid_gap_eV": null}, "structure": {"origin_choice": 2, "cell": {"a": 9.93}, "sites": [["Ca", "32e", 0.2396, 0.2396, 0.2396], ["N", "16c", 0, 0, 0], ["F", "16d", 0.5, 0.5, 0.5]], "relaxed_in": "r²SCAN", "starting_structure": "a calculated one from the Open Quantum Materials Database"}, "ground_state": {"method": "r²SCAN", "program": "our DFT code", "energy_above_hull_meV_per_atom": 0, "magnetic_order": "none"}, "notes_on_the_results": {"notes": ["The band edges are HSE06's, by our DFT code, 3.0 eV apart. Aligned by the mean electrostatic potential, HSE06's valence-band top lies 0.48 eV below r²SCAN's, and its conduction-band bottom 0.24 eV above r²SCAN's, whose gap is 2.27 eV with the supercell's settings. Unless it is said below, a deep level stays put while those edges move, so its depth changes by that edge's shift.", "The defect's levels aren't settled, since at a charge of −1 the whole cell rearranged. Started from the same rearrangement, the perfect supercell gains nothing that matters in PBEsol, so the rearrangement is the defect's own, and reaches too far for this cell.", "The study goes on without counting those runs of the defect, so none of the numbers below is settled. That leaves no calculated state at a charge of −1, though one there may be stable. It may lie far lower, so any formation energy below may be far too high, and any charge beyond those that were calculated is a guess. As the Fermi level rises through the gap, the defect's charge goes from +1 to 0. (+1/0) lies 2.04 eV above the valence-band top and 0.96 eV below the conduction-band bottom. A missing state could only deepen the donor level.", "At a charge of +1, it has 3 N at 2.34 Å and 3 F at 2.73 Å, where Ca had 3 N at 2.38 Å and 3 F at 2.59 Å. At a charge of 0, with one unpaired electron and 70% of the atoms' spin on one La and three Ca, it has 3 N at 2.36 Å, where Ca had 3 N at 2.38 Å and 3 F at 2.59 Å (of which 3 F are now 2.91 Å away).", "Formation energy, not settled: −0.53 eV with the Fermi level in mid-gap (−2.03 eV at the valence-band top and 0.01 eV at the conduction-band bottom), under the conditions of growth that favour the defect most, with chemical potentials, counted from the elements at 0 K, of −0.45 eV for La and −0.05 eV for Ca, in equilibrium with solid CaF₂ from the Materials Project, solid LaN from our own calculations and solid Ca₅LaN₃ from our own calculations. Where the energy is below zero, the defect would form until it had moved the Fermi level.", "At a charge of 0 the defect can capture a hole from the valence-band top, which frees 2.04 eV. Its luminescence isn't settled, since its levels aren't, so these numbers are only for information. The atoms then move, by 4.6 amu^½ Å in mass-weighted distance, and give 0.99 eV to phonons, so the emission peaks at 1.04 eV. Of that relaxation, 0.31 eV is the correction for the cell's size, mostly for the ions' polarisation beyond it. The motion and its forces are only those within the cell. By the forces that set off that motion, the phonons' mean energy is 31 meV, and so the Huang–Rhys factor is 32. That makes the band 0.41 eV wide at half its height in the cold, and 0.56 eV at 300 K. The two states' parabolas cross 0.27 eV up, which is the classical barrier to capture without light. Any error in HSE06's gap passes into these energies.", "At a charge of −1 at least one starting structure didn't settle, or rearranged the whole cell, and is left out. Where La has a partly filled d or f shell, its levels are less sure, since r²SCAN misplaces such a shell.", "These further numbers aren't settled. A state at a charge of −1 isn't counted, since the whole cell rearranged. If it is counted, then by r²SCAN's own states, at +1, 0 and −1, (0/−1) lies 0.73 eV below the conduction-band bottom.", "Another form of this crystal is 4 meV per atom lower, so this one may be unstable to a distortion that this supercell can't hold."]}, "run_times": {"this_property": ["Our DFT code, r²SCAN single point (16 atoms, 4×4×4 k-mesh): 9 s on 4 vCPUs (AMD EPYC).", "Our DFT code, HSE06 single point (16 atoms, 4×4×4 k-mesh): 20 s on 16 vCPUs (AMD EPYC).", "Our DFT code, r²SCAN single point with band energies (16 atoms, 4×4×4 k-mesh, bands at 4 k-points): 9 s on 4 vCPUs (AMD EPYC).", "Our DFT code, r²SCAN DFPT Γ-point phonons, permittivity and Born charges with their ground state (16 atoms, 4×4×4 k-mesh, further k-points of its own for the field's response): 19 s on 16 vCPUs (AMD EPYC).", "pydefect, finite-size charge corrections, 12 runs: 2 to 3 s each on 4 vCPUs, summing to 27 s.", "Its runs, timed or not, include those on the perfect crystal, and any on an element, but not those behind its hull of competing phases."]}}